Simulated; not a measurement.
{"formula": "Zr2CoCu", "space_group": "Amm2", "property": "magnetic ordering temperature, exchange couplings and magnons", "method": {"name": "r²SCAN linear response, with a classical Monte Carlo", "program": "The DFT code and UppASD 6.0.2"}, "notes": ["The spins are turned slightly, with all the electrons free to relax, and the energy is mapped on E = −Σ J e·e over pairs of unit vectors, so a positive J favours parallel spins.", "The Curie–Weiss temperature is much rougher than an ordering temperature, and can have the wrong sign where couplings compete.", "A coupling's neighbours are the number of such pairs that an atom of its first site has, on average.", "The remaining notes are on the crystal's structure and ground state.", "r²SCAN puts the magnetic metals Cr, Fe and Co too low in energy beside many of their compounds, so one that has been made can seem unstable, most of all where that element is among its competing phases.", "r²SCAN can give a metal moments that are too large, or that the real one lacks, and can choose the wrong order."], "caution": "Some of these results are doubtful; see the notes after them.", "structure": {"cell": {"a": 4.171, "b": 3.255, "c": 10.025}, "sites": [["Zr", "2a", 0, 0, 0], ["Zr", "2b", 0.5, 0, 0.28], ["Co", "2a", 0, 0, 0.7227], ["Cu", "2b", 0.5, 0, 0.5598]], "relaxed_in": "r²SCAN", "starting_structure": "a calculated one, made by putting other elements into a structure from the Materials Project or the Crystallography Open Database and relaxing it with the learned potential PET-OMat"}, "values": {"neel_temperature_K": 183, "mean_field_temperature_K": 305, "curie_weiss_temperature_K": 186, "model_keeps_the_order": true, "magnon_bandwidth_meV": 217, "fastest_magnon_speed_km_per_s": 43, "mean_spins_by_hirshfeld_partitioning_μB": {"Co": 1.05}, "chief_couplings": [{"pair": "Co–Co", "distance_Å": 3.25, "neighbours": 2, "spins": "parallel", "J_meV": 23.6}, {"pair": "Co–Co", "distance_Å": 4.17, "neighbours": 2, "spins": "opposed", "J_meV": 0.8}, {"pair": "Co–Co", "distance_Å": 5.27, "neighbours": 4, "spins": "opposed", "J_meV": -2.0}, {"pair": "Co–Co", "distance_Å": 5.29, "neighbours": 4, "spins": "opposed", "J_meV": -2.4}, {"pair": "Co–Co", "distance_Å": 6.51, "neighbours": 2, "spins": "parallel", "J_meV": 7.9}, {"pair": "Co–Co", "distance_Å": 6.72, "neighbours": 8, "spins": "parallel", "J_meV": -0.35}]}, "ground_state": {"method": "r²SCAN", "program": "dft", "energy_above_hull_meV_per_atom": 44, "magnetic_order": "antiferromagnetic"}, "notes_on_the_results": {"notes": ["In this calculation it is a metal. The spins of Co are given the atoms' own moments, by Hirshfeld's partitioning, since the DFT code's figure for the moment that turns with each is much smaller, or of the other sign. The magnons depend on that choice, and are rough.", "All of one atom's couplings add up to: Co +78.8 meV. In such a sum each counts as positive where it favours this order. The model fades them out between 12 and 24 Å, and each sum is of the faded ones, though the chief couplings are given whole. In the model, parallel spins lie 15 meV per spin above this order, with the structure held.", "In the model this order is stable against every small turn, so no spiral, canting or other order lies lower.", "Moments this small change their size as they turn, which the model leaves out, so the temperatures may be wrong by a factor of two or more.", "The magnons are from linear spin-wave theory without anisotropy. The long waves' speed in the slowest direction couldn't be settled. The higher magnons would be broadened by the electrons' spin flips. The model holds these small moments at a fixed size, so its magnons may be far off.", "The response is on a k-mesh of 648 points, with a smearing of 0.1 eV.", "A metal's distant couplings converge slowly. In our test on 142 metals of up to 16 atoms, by the force theorem, a k-mesh 1.5 times as fine, with the couplings faded out by 36 Å, changed the mean-field temperature by a median 1%. It changed those stiffnesses and magnon speeds that we would give as values by a median 3%, and one in ten by over 14%, and it reversed the order's stability against small turns in 9 of the metals.", "The remaining notes are on the crystal's structure and ground state.", "Another structure of this formula, one from OQMD in space group P2_1/m, lies 5 meV per atom below the crystal."]}, "run_times": {"this_property": ["r²SCAN single point (8 atoms, 135 k-points, spin-polarised, light settings): 24 s on 4 vCPUs (Intel Xeon).", "r²SCAN single point with exchange couplings (8 atoms, 648 k-points, spin-polarised): 8.7 min on 8 vCPUs (Intel Xeon).", "UppASD, classical Heisenberg Monte Carlo temperature scan with the model's ground state and spin waves (2 spins and 860 couplings per cell, supercells of some thousands of spins): 5.8 min on 2 vCPUs (AMD EPYC).", "Together these used 83 vCPU-minutes."]}}